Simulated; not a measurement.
{"material": "ZrIrSn", "space_group": "P-62m (189)", "method": "Plane-wave PAW DFT in our DFT code, on a perfect, fully ordered crystal, which may really be disordered, or stable only at another pressure or temperature. The main method, r²SCAN, relaxed it at 0 K within its space group, and searched its primitive cell for a lower electronic or magnetic state. Its Fermi surface is in r²SCAN, PBEsol, LAK (the meta-GGA of Lebeda, Aschebrock and Kümmel), HSE06 and r²SCAN with spin–orbit coupling, all from that structure and any moments, with no further search. Spin–orbit coupling is left out unless it's named. The interpolated bands were cut into sheets at a row of energies, for a thermal mean at 295 K, and Chambers's formula was summed over the electrons' semiclassical orbits on them, without magnetic breakdown. Except in any section on phonons, the scattering isn't calculated. Every state is assumed to have either the same mean free path λ or the same relaxation time, whose size then cancels from the weak-field Hall coefficient. The Hall tensors for assumed scattering in r²SCAN, PBEsol, LAK, HSE06 and r²SCAN with spin–orbit coupling, at 295 and 0 K, and any bands' parts of them, come instead from further runs, in which our own code summed the weak-field limit of Chambers's formula over the sheets' triangles, with no orbits. Those sheets were cut at the usual accuracy.", "definitions": "The Hall tensor R is that of E = (R B) × J, and is negative for electrons. Its mean is a third of its trace. The Hall density is 1/|eR|, from that mean, and counts the carriers only for a single round pocket. ρλ is the resistivity times an equal path, and its mean is that of the mean conductivity. The Hall mobility is the size of the mean R over the mean resistivity, so in an anisotropic metal it mixes directions. It's left out where the anisotropy is extreme, or puts it above the mobility for every choice of axes. The ballistic conductance is per area of the named plane. x lies along a, y in the plane of a and b, and z at right angles to both.", "tests": "Our tests, as shares of a Hall tensor's largest component (or of 0.5e-10 m³/C, if that is more), for assumed scattering: in the main method, finer meshes and sheets moved about 4,000 metals' tensors at 0 K by a median 0.3%, about one in 100 by over 10%, and the worst by 56%. Our own sum over the triangles stands in for the orbits where the usual sheets failed, where ρλ differs over tenfold between directions, or where the tensors at 0 and 295 K lie very far apart. In PBEsol, VASP with BoltzTraP2 repeated 131 cells of up to 8 atoms within a median 2.5% for equal paths and 5% for equal times, though a tenth were over about 20% off, and the worst 73%. The finer settings moved the mean transverse magnetoresistance at 100 T nm by a median 0.3% of itself and up to 20%, where it's over 0.001%. HSE06's k-mesh is twice as coarse as the others', and neither it nor the phonons' meshes were tested.", "lab_check": "Our Hall coefficients missed their lab check, which was fixed beforehand for equal paths. In 15 nonmagnetic compounds at room temperature, two of them silicides and none an aluminide, the main method's differed from the measured ones by a median 59%, with one sign wrong, and 5 of 14 elements' signs were wrong too. For equal times the compounds' differed by 57%, with no sign wrong. With the phonons' own scattering they differed by 39%, with no sign wrong, in the 14 that gave a value. Most of the measurements are of films or were read off figures, and three doubtful ones were left out. Other studies of three of our worst misses, which we looked for only afterwards, differ from those used by up to tenfold and lie nearer to ours, so these figures may overstate our errors up to twofold.", "series": ["Crystals in P-62m with 1+2 Ir, 3 Sn and 3 X in the primitive cell: Hall coefficients"], "doubts": ["Some of these results are doubtful; see the notes after them."], "with_the_phonons'_scattering": "Its phonons weren't calculated, so its stability is unchecked too.", "Hall_coefficient_at_295_K_for_assumed_scattering_1e-10_m3_C": {"r²SCAN": {"equal_mean_free_paths": {"field along a": 15.2, "field along c": 145.0, "mean": 58.3}, "equal_relaxation_times": {"field along a": 11.5, "field along c": 61.2, "mean": 28.1}}, "PBEsol": {"equal_mean_free_paths": {"field along a": 14.4, "field along c": 111.0, "mean": 46.6}, "equal_relaxation_times": {"field along a": 11.2, "field along c": 40.2, "mean": 20.9}}, "LAK": {"equal_mean_free_paths": {"field along a": 16.2, "field along c": 159.0, "mean": 63.9}, "equal_relaxation_times": {"field along a": 11.6, "field along c": 65.0, "mean": 29.4}}, "HSE06": {"equal_mean_free_paths": {"field along a": 17.4, "field along c": 174.0, "mean": 69.7}, "equal_relaxation_times": {"field along a": 11.6, "field along c": 68.3, "mean": 30.5}}, "r²SCAN with spin–orbit coupling": {"equal_mean_free_paths": {"field along a": 16.5, "field along c": 217.0, "mean": 83.2}, "equal_relaxation_times": {"field along a": 12.5, "field along c": 114.0, "mean": 46.2}}}, "its_mean_for_equal_paths": {"sign": "All 5 methods with a value have it positive, though they share that assumption.", "range_across_methods_1e-10_m3_C": 36.6, "as_percent_of_their_mean_size": 57.0}, "from_that_mean": {"r²SCAN": {"sign": "as of holes", "Hall_density_1e22_per_cm3": 0.107, "Hall_density_per_atom": 0.0206}, "PBEsol": {"sign": "as of holes", "Hall_density_1e22_per_cm3": 0.134, "Hall_density_per_atom": 0.0258}, "LAK": {"sign": "as of holes", "Hall_density_1e22_per_cm3": 0.0977, "Hall_density_per_atom": 0.0188}, "HSE06": {"sign": "as of holes", "Hall_density_1e22_per_cm3": 0.0895, "Hall_density_per_atom": 0.0173}, "r²SCAN with spin–orbit coupling": {"sign": "as of holes", "Hall_density_1e22_per_cm3": 0.075, "Hall_density_per_atom": 0.0145}}, "by_band_in_r²SCAN_for_equal_paths": {"about": "The bands near the Fermi level, upwards in energy, but for those with next to no part. Two that a screw axis sticks together on a face of the zone count as one.", "bands": [{"percent_of_the_conductivity": 0.0, "part_of_the_mean_Hall_coefficient_1e-10_m3_C": 0.018}, {"percent_of_the_conductivity": 9.5, "part_of_the_mean_Hall_coefficient_1e-10_m3_C": 67.9}, {"percent_of_the_conductivity": 45.6, "part_of_the_mean_Hall_coefficient_1e-10_m3_C": -9.19}, {"percent_of_the_conductivity": 44.9, "part_of_the_mean_Hall_coefficient_1e-10_m3_C": -0.427}]}, "magnetoresistance": {"about": "The rise of the resistivity in a field, in % and to no finer than 0.001, for equal paths. It depends only on the field times the path. A mean is over fields and currents along x, y and z. These values have no lab check.", "transverse_mean": {"r²SCAN": {"100 T nm": 0.6, "1000 T nm": 42.0}, "PBEsol": {"100 T nm": 0.6, "1000 T nm": 43.0}, "LAK": {"100 T nm": 0.62, "1000 T nm": 42.0}, "HSE06": {"100 T nm": 0.6, "1000 T nm": 42.0}, "r²SCAN with spin–orbit coupling": {"100 T nm": 0.64, "1000 T nm": 43.0}}, "longitudinal_mean": {"r²SCAN": {"100 T nm": 0.2, "1000 T nm": 7.2}, "PBEsol": {"100 T nm": 0.21, "1000 T nm": 8.1}, "LAK": {"100 T nm": 0.2, "1000 T nm": 7.0}, "HSE06": {"100 T nm": 0.19, "1000 T nm": 6.7}, "r²SCAN with spin–orbit coupling": {"100 T nm": 0.15, "1000 T nm": 5.7}}, "in_r²SCAN_at_100_T_nm": {"field along x": {"current along x": 0.29, "current along y": 1.5, "current along z": 0.026}, "field along y": {"current along x": 1.5, "current along y": 0.29, "current along z": 0.026}, "field along z": {"current along x": 0.24, "current along y": 0.24, "current along z": 0.0}}}, "Fermi_surface": {"r²SCAN": {"rho_lambda_1e-16_ohm_m2": {"along a": 389.0, "along c": 14.3, "mean": 40.0}, "mean_speed_1e5_m_s": 6.5, "ballistic_conductance_1e15_S_m2": {"(0001)": 0.358, "(10-10)": 0.0413, "(11-20)": 0.0418, "(10-11)": 0.31}}, "PBEsol": {"rho_lambda_1e-16_ohm_m2": {"along a": 359.0, "along c": 14.3, "mean": 39.8}, "mean_speed_1e5_m_s": 6.02, "ballistic_conductance_1e15_S_m2": {"(0001)": 0.359, "(10-10)": 0.0446, "(11-20)": 0.0453, "(10-11)": 0.31}}, "LAK": {"rho_lambda_1e-16_ohm_m2": {"along a": 408.0, "along c": 14.3, "mean": 40.0}, "mean_speed_1e5_m_s": 6.69, "ballistic_conductance_1e15_S_m2": {"(0001)": 0.359, "(10-10)": 0.0394, "(11-20)": 0.0396, "(10-11)": 0.31}}, "HSE06": {"rho_lambda_1e-16_ohm_m2": {"along a": 441.0, "along c": 14.2, "mean": 40.2}, "mean_speed_1e5_m_s": 7.68, "ballistic_conductance_1e15_S_m2": {"(0001)": 0.359, "(10-10)": 0.0376, "(11-20)": 0.038, "(10-11)": 0.31}}, "r²SCAN with spin–orbit coupling": {"rho_lambda_1e-16_ohm_m2": {"along a": 427.0, "along c": 14.3, "mean": 40.3}, "mean_speed_1e5_m_s": 6.28, "ballistic_conductance_1e15_S_m2": {"(0001)": 0.357, "(10-10)": 0.0368, "(11-20)": 0.0367, "(10-11)": 0.309}}}, "at_0_K": {"Hall_coefficient_1e-10_m3_C": {"r²SCAN": {"equal_mean_free_paths": {"field along a": 15.2, "field along c": 148.0, "mean": 59.3}, "equal_relaxation_times": {"field along a": 11.6, "field along c": 63.7, "mean": 29.0}}, "LAK": {"equal_mean_free_paths": {"field along a": 16.1, "field along c": 162.0, "mean": 64.8}, "equal_relaxation_times": {"field along a": 11.7, "field along c": 67.7, "mean": 30.4}}, "HSE06": {"equal_mean_free_paths": {"field along a": 17.4, "field along c": 177.0, "mean": 70.7}, "equal_relaxation_times": {"field along a": 11.7, "field along c": 70.5, "mean": 31.3}}, "r²SCAN with spin–orbit coupling": {"equal_mean_free_paths": {"field along a": 16.4, "field along c": 204.0, "mean": 78.8}, "equal_relaxation_times": {"field along a": 12.8, "field along c": 115.0, "mean": 46.8}}}, "largest_change_of_a_component_with_finer_meshes_and_sheets_in_r²SCAN": {"equal_mean_free_paths": {"1e-10_m3_C": 0.29, "percent_of_the_largest_component": 0.2}, "equal_relaxation_times": {"1e-10_m3_C": 0.39, "percent_of_the_largest_component": 0.6}}}, "copper_calculated_likewise": {"Hall_coefficient_at_295_K_1e-10_m3_C": {"with_the_phonons'_scattering": {"r²SCAN": -0.399, "PBEsol": -0.389, "RPBE": -0.477}, "equal_mean_free_paths": {"r²SCAN": -0.357, "PBEsol": -0.358, "LAK": -0.35, "HSE06": -0.375}, "equal_relaxation_times": {"r²SCAN": -0.452, "PBEsol": -0.453, "LAK": -0.444, "HSE06": -0.472}}, "transverse_magnetoresistance_at_100_T_nm_percent": {"r²SCAN": 0.027, "PBEsol": 0.027, "LAK": 0.027, "HSE06": 0.028}}, "structure_in_r²SCAN": {"conventional_cell": {"lengths_A": [7.3141, 7.3141, 3.7454], "angles_deg": [90.0, 90.0, 120.0]}, "primitive_vectors_A": [[7.3141, 0.0, 0.0], [-3.6571, 6.3342, 0.0], [0.0, 0.0, 3.7454]], "fractional_sites": [["Zr", 0.3954, 0.0, 0.0], ["Zr", 0.0, 0.3954, 0.0], ["Zr", 0.6046, 0.6046, 0.0], ["Ir", 0.0, 0.0, 0.0], ["Ir", 0.3333, 0.6667, 0.5], ["Ir", 0.6667, 0.3333, 0.5], ["Sn", 0.7336, 0.0, 0.5], ["Sn", 0.0, 0.7336, 0.5], ["Sn", 0.2664, 0.2664, 0.5]]}, "notes_on_the_results": {"doubts": ["In HSE06 the program warned of a possible lower state, with a gap or unpaired spins, though true metals can get that warning too. None was searched for.", "In r²SCAN its ρλ differs 27-fold between directions, so a polycrystal's Hall coefficient can lie far from this mean.", "In r²SCAN, PBEsol, LAK, HSE06 and r²SCAN with spin–orbit coupling it conducts so poorly in some direction that the Hall components with the current or the Hall voltage along it, and so their mean, may be numerically unsure."]}, "run_times": ["r²SCAN relaxation of the crystal, with a search for lower electronic states, in our DFT code (9 atoms): 193 s on 32 vCPUs (Intel Xeon).", "r²SCAN Fermi sheets at 295 K, with their orbits in a magnetic field, in our DFT code (9 atoms): 69 s on 16 vCPUs (AMD EPYC).", "r²SCAN Fermi sheets at 0 K, with their orbits in a magnetic field, in our DFT code, 2 runs (9 atoms): 21 to 62 s each on 16 vCPUs (AMD EPYC, Intel Xeon).", "PBEsol Fermi sheets at 295 K, with their orbits in a magnetic field, in our DFT code (9 atoms): 39 s on 16 vCPUs (AMD EPYC 9755).", "LAK Fermi sheets at 295 K, with their orbits in a magnetic field, in our DFT code (9 atoms): 30 s on 16 vCPUs (AMD EPYC).", "LAK Fermi sheets at 0 K, with their orbits in a magnetic field, in our DFT code (9 atoms): 17 s on 16 vCPUs (AMD EPYC).", "HSE06 Fermi sheets at 295 K, with their orbits in a magnetic field, in our DFT code (9 atoms): 68 s on 16 vCPUs (AMD EPYC).", "HSE06 Fermi sheets at 0 K, with their orbits in a magnetic field, in our DFT code (9 atoms): 52 s on 16 vCPUs (AMD EPYC).", "r²SCAN with spin–orbit coupling Fermi sheets at 295 K, with their orbits in a magnetic field, in our DFT code (9 atoms): 149 s on 16 vCPUs (Intel Xeon).", "r²SCAN with spin–orbit coupling Fermi sheets at 0 K, with their orbits in a magnetic field, in our DFT code (9 atoms): 59 s on 16 vCPUs (AMD EPYC).", "r²SCAN Fermi sheets at 295 K, for the sum over their triangles, in our DFT code (9 atoms): 71 s on 16 vCPUs (AMD EPYC).", "PBEsol Fermi sheets at 295 K, for the sum over their triangles, in our DFT code (9 atoms): 30 s on 16 vCPUs (AMD EPYC).", "LAK Fermi sheets at 295 K, for the sum over their triangles, in our DFT code (9 atoms): 51 s on 16 vCPUs (AMD EPYC).", "HSE06 Fermi sheets at 295 K, for the sum over their triangles, in our DFT code (9 atoms): 327 s on 16 vCPUs (Intel Xeon).", "r²SCAN with spin–orbit coupling Fermi sheets at 295 K, for the sum over their triangles, in our DFT code (9 atoms): 234 s on 16 vCPUs (AMD EPYC).", "r²SCAN Fermi sheets at 0 K, for the sum over their triangles, in our DFT code (9 atoms): 88 s on 16 vCPUs (Intel Xeon)."]}